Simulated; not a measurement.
{"formula": "Cu2BeSnS4", "space_group": "I-42m", "property": "point defect", "of": {"defect": "Be vacancy"}, "method": {"name": "r²SCAN supercell at one k-point, searched from several starting structures in PBEsol, corrected for its size, and set against HSE06's band edges", "program": "VASP 6.6.1, with our DFT code for the band edges and the permittivity, and pydefect 0.10.1 for the correction"}, "notes": ["Charges from +2 to −2 were calculated, in a supercell of 48 atoms whose images lie 9.9 Å apart. There, at one mean-value k-point, away from Γ, VASP relaxed 25 defect structures with PBEsol, and then, with r²SCAN, the best at each charge that the defect held. A relaxation stops, often at its first step in the second functional, once it is predicted to gain under 4 meV more in the first or 8 meV in the second, and that gain is counted. One that runs out of steps may have up to 50 meV left. The size correction (after Kumagai and Oba) uses a static permittivity of 9.6 to 10.8 by axis, from our DFT code's perturbation theory with r²SCAN. That functional gives this crystal a direct gap of only 0.34 eV, so the permittivity is a rough one, from a coarse k-mesh that avoids the points of high symmetry.", "The remaining notes are on the crystal's structure and ground state.", "r²SCAN puts Cu's and Ag's filled d levels too high, so such a compound's gap is typically 0.6 to 1.1 eV too narrow, and can close."], "caution": "Some of these results are doubtful; see the notes after them.", "structure": {"cell": {"a": 5.23, "c": 10.712}, "sites": [["Cu", "4d", 0, 0.5, 0.25], ["Be", "2a", 0, 0, 0], ["Sn", "2b", 0, 0, 0.5], ["S", "8i", 0.2243, 0.2243, 0.1255]], "relaxed_in": "r²SCAN", "starting_structure": "a calculated one, made by putting other elements into a structure from the Materials Project or the Crystallography Open Database and relaxing it with the learned potential PET-OMat"}, "values": {"host_band_gap_eV": 1.16, "stable_charges": [0, -1, -2], "further_charges_may_be_stable": true, "transition_levels": [{"charges": "0/-1", "above_valence_band_eV": null, "below_conduction_band_eV": null}, {"charges": "-1/-2", "above_valence_band_eV": 1.01, "below_conduction_band_eV": 0.14}], "formation_energy_with_fermi_level_at_valence_band_top_eV": {"0": null, "-1": 1.44, "-2": 2.45}, "formation_energy_with_fermi_level_in_mid_gap_eV": 0.86, "growth_for_these_energies": {"favours_the_defect": "most", "chemical_potentials_from_elements_at_0_K_eV": {"Be": -1.94}, "in_equilibrium_with": ["the phases into which the crystal would decompose, in its place", "solid BeS from the Materials Project", "solid SnS from the Materials Project", "solid Sn₂S₃ from the Materials Project"]}, "opposite_growth": {"chemical_potentials_from_elements_at_0_K_eV": {"Be": -1.61}, "in_equilibrium_with": ["the phases into which the crystal would decompose, in its place", "elemental Cu", "solid BeS from the Materials Project", "solid SnS from the Materials Project", "solid Cu₃SnS₄ from Alexandria"], "adds_to_formation_energy_eV": 0.33}, "unpaired_electrons": {"-1": 1, "-2": 0}}, "ground_state": {"method": "r²SCAN", "program": "our DFT code", "energy_above_hull_meV_per_atom": 26, "magnetic_order": "none"}, "notes_on_the_results": {"notes": ["Aligned by the mean electrostatic potential, HSE06's valence-band top lies 0.69 eV below r²SCAN's, and its conduction-band bottom 0.10 eV above r²SCAN's, whose gap is 0.36 eV with the supercell's settings. These values leave out spin–orbit coupling, which hardly changes the ground state's gap. Unless it is said below, a deep level stays put while those edges move, so its depth changes by that edge's shift.", "The level (0/−1) isn't given: a further hole may well be held like the one before it, but this method can't show how deeply. It isn't known whether the defect can turn positive.", "At a charge of −2, its 4 nearest S (at first 2.13 Å away) move about 0.05 Å outwards. At a charge of −1, with one unpaired electron, its 4 nearest S (at first 2.13 Å away) move about 0.05 Å outwards.", "These energies put the crystal 26 meV per atom above its competing phases of other formulas, which is within the functional's error, so it is taken as level with them, which narrows the chemical potentials' range or fixes them.", "At a charge of 0 or above, the vacancy's holes can bond the anions around it in many ways. So further starting structures brought those anions together, or moved one towards the empty site. The most promising new structures, if any, were also relaxed in r²SCAN, and count where it finds them clearly lower. A still lower one isn't ruled out. That near the conduction-band bottom, and at so high a charge, (−1/−2) may not lie in the gap at all, given the error of the correction for the cell's size.", "These further numbers aren't settled. By r²SCAN's own states, at +2, +1, 0, −1 and −2, (0/−1) lies 0.82 eV inside the valence band. A carrier in a wide orbital is counted from its band edge there, and moves with it from r²SCAN to HSE06. The energy of so spread a hole depends on the cell. At its one k-point, the perfect crystal's highest filled level lies 0.30 eV below the valence-band top.", "With the Fermi level at the conduction-band bottom, Cu on Be's site and a distant vacancy of Cu together cost 0.6 eV less, so there this vacancy may turn into such a pair.", "These numbers aren't settled, and are only for information. With the Fermi level at the valence-band top, the formation energy came out at 1.36 eV or less at a charge of 0. A bound isn't a run's energy, but that of the next charge with a weakly bound carrier added.", "With the Fermi level at the valence-band top, the formation energy is 4.11 eV at a charge of +2 and 3.47 eV at +1. By these runs those charges are never stable, and in a larger cell the defect may not keep them.", "The depth of the level (−1/−2) is nearly all the valence-band top's move to HSE06's and the size correction, so it may in truth be shallow."], "on_the_method": {"known_error": "This sort of defect wasn't checked systematically, but donors' levels deeper than 0.1 eV were 0.4 eV from measured ones on average, and anion vacancies' 0.6 eV; formation energies were 0.5 eV off for Schottky and Frenkel pairs, nearly all in halides, and a like calculation of neutral oxygen vacancies was 0.8 eV off."}}, "run_times": {"this_property": ["Our DFT code, HSE06 single point with band energies (8 atoms, 5×5×5 k-mesh, bands at 1 k-point): 39 s on 16 vCPUs (AMD EPYC).", "Our DFT code, r²SCAN single point with band energies (8 atoms, 147 k-points, bands at 4 k-points): 9 s on 4 vCPUs (AMD EPYC).", "Our DFT code, r²SCAN DFPT permittivity and Born charges with their ground state (8 atoms, 75 k-points): 4.8 min on 4 vCPUs (AMD EPYC).", "Our DFT code, r²SCAN DFPT Γ-point phonons with their ground state (8 atoms, 75 k-points): 15 min on 4 vCPUs (AMD EPYC).", "pydefect, finite-size charge corrections, 21 runs: 2 s each on 4 vCPUs (AMD EPYC), summing to 42 s.", "Its runs, timed or not, include those on the perfect crystal, and any on an element, but not those behind its hull of competing phases."]}}